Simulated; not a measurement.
{"formula": "Na5H7Se4O18", "space_group": "P-1", "property": "dielectric response", "method": {"name": "r²SCAN perturbation theory, at 0 K", "program": "dft", "known_error": "In our tests against measurements, in r²SCAN, electronic permittivities of main-group and closed-shell compounds were typically 4% too high (65 crystals), but no tested crystal was molecular or hydrogen-bonded."}, "notes": ["The indices and the reflectance, at normal incidence, hold well below the gap and above the vibrations, and the polarisability is by Clausius and Mossotti's relation. A single permittivity is a mean over directions, and the single index and the reflectance follow from the mean electronic permittivity. The principal indices are listed lowest first, and the birefringence is their spread.", "Tensors have x along a and y in the plane of a and b, and a Born tensor is that of the atom at its site's listed position, with a row for each direction of the field. An element's sites are numbered in the structure's order.", "The listed frequencies are harmonic, at Γ and transverse, with each degenerate set given once, and a negative one is imaginary. Stability away from Γ wasn't calculated.", "The remaining notes are on the crystal's structure and ground state.", "The gap in r²SCAN is typically 20 to 30% too narrow, by our tests."], "caution": "Some of these results are doubtful; see the notes after them.", "structure": {"cell": {"a": 5.935, "b": 7.256, "c": 9.869, "alpha": 102.67, "beta": 98.87, "gamma": 100.46}, "sites": [["Na", "1a", 0, 0, 0], ["Na", "2i", 0.1325, 0.169, 0.397], ["Na", "2i", 0.3433, 0.2588, 0.8053], ["H", "1f", 0.5, 0, 0.5], ["H", "2i", -0.0482, 0.3278, 0.9175], ["H", "2i", 0.1478, 0.395, 0.0542], ["H", "2i", 0.2803, 0.5546, 0.6201], ["Se", "2i", 0.2493, 0.6885, 0.3724], ["Se", "2i", 0.413, 0.7976, 0.825], ["O", "2i", 0.0528, 0.8178, 0.3962], ["O", "2i", 0.0951, 0.3, 0.9631], ["O", "2i", 0.2194, 0.915, 0.7725], ["O", "2i", 0.2264, 0.5124, 0.4514], ["O", "2i", 0.2575, 0.6094, 0.2055], ["O", "2i", 0.3074, 0.5585, 0.7242], ["O", "2i", 0.3307, 0.1253, 0.2073], ["O", "2i", 0.4147, 0.7753, 0.9842], ["O", "2i", 0.4842, 0.1616, 0.5552]], "relaxed_in": "r²SCAN", "starting_structure": "a measured one from the Crystallography Open Database"}, "values": {"static_permittivity": null, "electronic_permittivity": 2.43, "ionic_permittivity": null, "refractive_index": 1.56, "principal_refractive_indices": [1.532, 1.546, 1.597], "birefringence": 0.065, "reflectance_below_the_gap": 0.048, "electronic_polarisability_Å3_per_formula_unit": 30.8, "static_permittivity_tensor": null, "electronic_permittivity_tensor": [[2.35, 0.01, 0.02], [0.01, 2.4, 0.03], [0.02, 0.03, 2.54]], "born_charges_e": [{"site": "Na1", "mean": 1.11, "tensor": [[1.32, -0.01, 0.1], [0.01, 1.02, 0.16], [-0.01, 0.1, 1.0]]}, {"site": "Na2", "mean": 1.19, "tensor": [[1.3, -0.07, -0.07], [-0.03, 1.19, 0], [0.02, -0.02, 1.09]]}, {"site": "Na3", "mean": 1.16, "tensor": [[1.15, -0.05, -0.01], [-0.09, 1.22, -0.12], [-0.02, -0.14, 1.11]]}, {"site": "H1", "mean": 1.07, "tensor": [[0.03, 0.38, 0.16], [-0.6, 2.31, 1.03], [-0.38, 1.14, 0.88]]}, {"site": "H2", "mean": 0.6, "tensor": [[0.58, -0.02, 0.25], [-0.02, 0.41, -0.17], [0.42, -0.31, 0.82]]}, {"site": "H3", "mean": 0.57, "tensor": [[0.34, 0, 0.05], [0.04, 0.51, 0.23], [0.07, 0.29, 0.85]]}, {"site": "H4", "mean": 0.78, "tensor": [[0.37, 0, 0.02], [0.01, 0.21, -0.18], [0.01, -0.27, 1.77]]}, {"site": "Se1", "mean": 3.23, "tensor": [[3.01, 0.14, 0.08], [0.39, 3.22, 0.11], [0.09, -0.19, 3.44]]}, {"site": "Se2", "mean": 3.03, "tensor": [[2.89, -0.03, 0.07], [-0.04, 2.81, 0.2], [0.03, 0.51, 3.37]]}, {"site": "O1", "mean": -1.29, "tensor": [[-1.58, 0.34, 0.09], [0.19, -1.26, -0.07], [0.03, -0.03, -1.03]]}, {"site": "O2", "mean": -1.04, "tensor": [[-0.96, -0.01, -0.15], [-0.03, -0.91, -0.02], [-0.29, 0.07, -1.26]]}, {"site": "O3", "mean": -1.25, "tensor": [[-1.44, 0.35, -0.2], [0.37, -1.2, 0.13], [-0.18, 0.02, -1.11]]}, {"site": "O4", "mean": -1.4, "tensor": [[-0.85, -0.03, 0.01], [-0.06, -1.62, 0.45], [-0.02, 0.55, -1.71]]}, {"site": "O5", "mean": -1.4, "tensor": [[-1.0, 0.06, 0], [0.06, -0.97, -0.2], [0.12, -0.04, -2.22]]}, {"site": "O6", "mean": -1.33, "tensor": [[-0.78, -0.04, -0.08], [-0.04, -1.26, -0.4], [-0.07, -0.47, -1.93]]}, {"site": "O7", "mean": -1.22, "tensor": [[-1.62, -0.27, 0.15], [-0.27, -0.98, 0.06], [0.13, -0.01, -1.08]]}, {"site": "O8", "mean": -1.15, "tensor": [[-0.86, -0.02, 0.02], [-0.01, -0.94, 0.13], [0.05, 0.19, -1.64]]}, {"site": "O9", "mean": -1.58, "tensor": [[-1.23, -0.54, -0.36], [-0.18, -2.11, -0.75], [-0.2, -0.77, -1.4]]}], "infrared_active_frequencies_cm-1": [-456, 26, 56, 64, 79, 88, 105, 113, 116, 123, 126, 146, 156, 168, 171, 177, 200, 205, 224, 237, 280, 308, 321, 337, 342, 354, 376, 395, 402, 404, 432, 477, 595, 664, 694, 710, 749, 819, 870, 889, 894, 908, 963, 1003, 1090, 1344, 1535, 1618, 2931, 3519, 3631], "permittivity_that_each_adds": null, "other_optical_frequencies_cm-1": [57, 63, 77, 85, 98, 105, 114, 119, 128, 136, 150, 162, 164, 181, 189, 199, 211, 218, 253, 267, 290, 307, 329, 347, 377, 392, 394, 406, 423, 425, 581, 598, 605, 658, 707, 763, 843, 866, 870, 901, 909, 913, 963, 1341, 1705, 2918, 3528, 3607], "highest_polar_longitudinal_frequency_cm-1": 3651}, "ground_state": {"method": "r²SCAN", "program": "dft", "energy_above_hull_meV_per_atom": 0, "magnetic_order": "none"}, "notes_on_the_results": {"notes": ["The static permittivity is too unsure to count as a result. A vibration at Γ is imaginary, at 456i cm⁻¹, so in r²SCAN the crystal would distort, unless zero-point motion or heat holds it. The ions' response holds only at a minimum. Moving the atoms along the vibration at 456i cm⁻¹ would lower the space group to P1. From the electrons and the real vibrations alone, the static permittivity would be principal values of 6.67, 7.01 and 10.9, with a mean of 8.18. That leaves out a polar vibration that came out imaginary or at zero, so a real crystal's value may be far higher for a field along that vibration's dipole.", "The lowest optical vibration's kinetic energy is 53% H, 25% O and 18% Se, and the highest one's 93% H.", "By site, the lowest vibration's kinetic energy is 51% H1, 18% Se1 and 10% O9.", "A proton lies in a short hydrogen bond, which harmonic vibrations describe poorly.", "The structure's symmetry forbids piezoelectricity."]}, "run_times": {"this_property": ["r²SCAN DFPT Γ-point phonons, permittivity and Born charges with their ground state (34 atoms, 30 k-points, further k-points of its own for the field's response): 81 s on 16 vCPUs (AMD EPYC)."]}}